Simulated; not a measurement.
{"material": "Sc(0001) on W-ended WC(0001) (tungsten carbide structure)", "family": "metal films on ceramics with which they would react", "design": {"metal": "Sc(0001)", "substrate": "WC(0001):W"}, "interface": "Sc(0001) on W-ended WC(0001) (tungsten carbide structure)", "metal_structure": "hcp", "model": "A clean film on a clean face, at 0 K. It is strained to a common cell with at least six of its atoms to a layer, and never to a smaller one or a multiple of that, even where the two lattices match, so it usually meets the face at many different sites. The work of adhesion is the work to part them, or twice the metal's surface energy if that is less. The contact angle follows from it by the Young–Dupré equation.", "method": "r²SCAN+rVV10 with PAW at 450 eV, in the DFT code. The learned potential PET-MAD searched for the face's reconstruction and the film's placing, and DFT relaxed the lowest that it found, with the ceramic's lower half held and the film's outer layers rigid. There is no dipole correction. Each material's crystal and surface energy, and an insulator's band edges, were calculated once beforehand, and aren't among this design's timed runs.", "check_against_measurements": {"summary": "This method failed its check. On 45 pairs that would react, changes in the work of adhesion were 1.3 J/m² from those of liquid drops, mostly read at second hand, where 0.45 was allowed and predicting none gives 0.94. Under half of the large changes had the right sign. The drops' works were divided by 0.78, for temperature. A real drop lies on the products of its reaction, while this film lies on the unreacted crystal. The angle was not scored, and the height and any barrier are unchecked.", "properties": {}}, "work_of_adhesion_J_per_m2": 3.0, "work_to_part_J_per_m2": 3.85, "work_to_part_before_sides_relax_J_per_m2": 4.01, "work_to_part_by_PET_MAD_J_per_m2": 4.07, "given_back_as_sides_relax_J_per_m2": {"film": 0.1, "ceramic": 0.06}, "contact_angle_degrees": 0, "metal_surface_energy_J_per_m2": 1.5, "ceramic_surface_energy_mean_of_both_faces_J_per_m2": 5.39, "first_layer_above_highest_ceramic_atom_angstrom": 2.49, "first_layer_to_nearest_ceramic_atom": {"Sc–W": {"least_angstrom": 2.67, "mean_angstrom": 2.81, "film_atoms": 7, "film_atoms_near_the_least": 7, "near_means_within_angstrom": 0.35}, "Sc–C": {"least_angstrom": 3.92, "mean_angstrom": 4.05, "film_atoms": 7, "film_atoms_near_the_least": 6, "near_means_within_angstrom": 0.35}}, "in_the_top_angstrom_of_a_cell_of_the_bare_face": "1 W", "area_angstrom2": 65.9, "film_principal_strains": [-0.0069, -0.0069], "angle_as_laid_between_film_shortest_in_plane_bond_and_face_shortest_repeat_degrees": 19.1, "k_mesh": [4, 4, 1], "structure_relaxed_by_PET_MAD": {"cell_angstrom": [[8.72, 0.0, 0.0], [4.36, 7.552, 0.0], [0.0, 0.0, 28.228]], "elements": ["W", "W", "W", "W", "W", "W", "W", "W", "W", "C", "C", "C", "C", "C", "C", "C", "C", "C", "W", "W", "W", "W", "W", "W", "W", "W", "W", "C", "C", "C", "C", "C", "C", "C", "C", "C", "W", "W", "W", "W", "W", "W", "W", "W", "W", "C", "C", "C", "C", "C", "C", "C", "C", "C", "Sc", "Sc", "Sc", "Sc", "Sc", "Sc", "Sc", "Sc", "Sc", "Sc", "Sc", "Sc", "Sc", "Sc", "Sc", "Sc", "Sc", "Sc", "Sc", "Sc", "Sc", "Sc", "Sc", "Sc", "Sc", "Sc", "Sc", "Sc"], "positions_angstrom": [[8.793, 0.05, 12.315], [10.178, 2.517, 12.328], [11.649, 5.084, 12.312], [2.944, -0.042, 12.313], [4.285, 2.552, 12.314], [5.818, 5.034, 12.219], [5.816, -0.002, 12.338], [7.216, 2.507, 12.311], [8.73, 4.946, 12.314], [4.358, 5.893, 10.888], [1.475, 0.838, 10.894], [2.896, 3.375, 10.894], [7.288, 5.866, 10.887], [4.368, 0.849, 10.911], [5.796, 3.342, 10.887], [10.161, 5.873, 10.911], [7.272, 0.826, 10.911], [8.71, 3.337, 10.894], [0.0, 0.004, 9.476], [1.453, 2.517, 9.472], [2.903, 5.04, 9.477], [2.914, 0.001, 9.477], [4.356, 2.516, 9.476], [5.813, 5.034, 9.467], [5.813, 0.0, 9.483], [7.263, 2.51, 9.477], [8.723, 5.032, 9.475], [4.36, 5.874, 8.089], [1.453, 0.839, 8.089], [2.907, 3.356, 8.089], [7.267, 5.874, 8.089], [4.36, 0.839, 8.089], [5.813, 3.356, 8.089], [10.173, 5.874, 8.089], [7.267, 0.839, 8.089], [8.72, 3.356, 8.089], [8.717, 0.001, 6.59], [10.17, 2.518, 6.59], [11.624, 5.036, 6.59], [2.904, 0.001, 6.59], [4.357, 2.518, 6.59], [5.81, 5.036, 6.59], [5.81, 0.001, 6.59], [7.264, 2.518, 6.59], [8.717, 5.036, 6.59], [4.353, 5.874, 5.5], [1.447, 0.84, 5.5], [2.9, 3.357, 5.5], [7.26, 5.874, 5.5], [4.353, 0.84, 5.5], [5.807, 3.357, 5.5], [10.167, 5.874, 5.5], [7.26, 0.84, 5.5], [8.714, 3.357, 5.5], [8.416, 2.875, 14.812], [11.363, 3.854, 14.814], [11.935, 7.118, 14.793], [14.533, 5.028, 14.861], [15.1, 8.36, 14.817], [17.644, 6.235, 14.79], [14.028, 1.732, 14.787], [13.28, 8.625, 17.518], [12.041, 2.139, 17.518], [12.667, 5.373, 17.495], [15.163, 3.234, 17.496], [15.767, 6.464, 17.494], [9.558, 4.309, 17.517], [18.892, 7.542, 17.524], [8.305, 2.875, 20.136], [11.419, 3.954, 20.136], [12.042, 7.19, 20.136], [14.534, 5.032, 20.136], [15.156, 8.269, 20.136], [17.648, 6.111, 20.136], [13.911, 1.796, 20.136], [13.288, 8.629, 22.728], [12.042, 2.156, 22.728], [12.665, 5.392, 22.728], [15.156, 3.234, 22.728], [15.779, 6.471, 22.728], [9.551, 4.313, 22.728], [18.894, 7.55, 22.728]]}, "structure_relaxed_by_DFT": {"cell_angstrom": [[8.72, 0.0, 0.0], [4.36, 7.552, 0.0], [0.0, 0.0, 28.228]], "elements": ["W", "W", "W", "W", "W", "W", "W", "W", "W", "C", "C", "C", "C", "C", "C", "C", "C", "C", "W", "W", "W", "W", "W", "W", "W", "W", "W", "C", "C", "C", "C", "C", "C", "C", "C", "C", "W", "W", "W", "W", "W", "W", "W", "W", "W", "C", "C", "C", "C", "C", "C", "C", "C", "C", "Sc", "Sc", "Sc", "Sc", "Sc", "Sc", "Sc", "Sc", "Sc", "Sc", "Sc", "Sc", "Sc", "Sc", "Sc", "Sc", "Sc", "Sc", "Sc", "Sc", "Sc", "Sc", "Sc", "Sc", "Sc", "Sc", "Sc", "Sc"], "positions_angstrom": [[8.782, 0.052, 12.292], [10.173, 2.517, 12.306], [11.636, 5.082, 12.282], [2.943, -0.031, 12.282], [4.284, 2.545, 12.292], [5.812, 5.036, 12.214], [5.813, 0.0, 12.321], [7.221, 2.502, 12.282], [8.733, 4.955, 12.291], [4.36, 5.897, 10.912], [1.475, 0.843, 10.908], [2.892, 3.374, 10.909], [7.285, 5.862, 10.912], [4.368, 0.843, 10.926], [5.792, 3.347, 10.912], [10.165, 5.88, 10.926], [7.265, 0.83, 10.926], [8.712, 3.335, 10.908], [0.002, 0.002, 9.464], [1.453, 2.517, 9.461], [2.905, 5.038, 9.464], [2.91, -0.001, 9.464], [4.356, 2.518, 9.464], [5.813, 5.035, 9.455], [5.813, 0.0, 9.472], [7.263, 2.515, 9.464], [8.72, 5.032, 9.464], [4.36, 5.874, 8.089], [1.453, 0.839, 8.089], [2.907, 3.356, 8.089], [7.267, 5.874, 8.089], [4.36, 0.839, 8.089], [5.813, 3.356, 8.089], [10.173, 5.874, 8.089], [7.267, 0.839, 8.089], [8.72, 3.356, 8.089], [8.717, 0.001, 6.59], [10.17, 2.518, 6.59], [11.624, 5.036, 6.59], [2.904, 0.001, 6.59], [4.357, 2.518, 6.59], [5.81, 5.036, 6.59], [5.81, 0.001, 6.59], [7.264, 2.518, 6.59], [8.717, 5.036, 6.59], [4.353, 5.874, 5.5], [1.447, 0.84, 5.5], [2.9, 3.357, 5.5], [7.26, 5.874, 5.5], [4.353, 0.84, 5.5], [5.807, 3.357, 5.5], [10.167, 5.874, 5.5], [7.26, 0.84, 5.5], [8.714, 3.357, 5.5], [8.43, 2.937, 14.803], [11.413, 3.812, 14.802], [11.914, 7.077, 14.785], [14.533, 5.029, 14.884], [15.036, 8.344, 14.803], [17.615, 6.278, 14.786], [14.071, 1.74, 14.786], [13.277, 8.631, 17.51], [12.042, 2.142, 17.51], [12.669, 5.377, 17.504], [15.164, 3.242, 17.504], [15.765, 6.471, 17.504], [9.559, 4.317, 17.51], [18.893, 7.547, 17.531], [8.304, 2.872, 20.107], [11.419, 3.95, 20.107], [12.042, 7.187, 20.107], [14.533, 5.029, 20.107], [15.156, 8.266, 20.107], [17.647, 6.108, 20.107], [13.91, 1.793, 20.107], [13.287, 8.626, 22.699], [12.042, 2.152, 22.699], [12.664, 5.389, 22.699], [15.156, 3.231, 22.699], [15.779, 6.468, 22.699], [9.55, 4.31, 22.699], [18.893, 7.547, 22.699]]}, "work_of_adhesion_is_capped": "The calculated work to part is larger than the metal's own work of cohesion, so the work of adhesion is the latter. The work to part is the interface's, and a margin of under about 0.1 J/m² doesn't settle which would break first.", "notes_on_the_results": {"warnings": ["By PET-MAD's energies of known phases, these two would react, by 0.35 eV an atom. This is their contact before any new phase has grown."]}, "run_times": ["search of a film's placings with PET-MAD (82 atoms): 53 s on 16 vCPUs (AMD EPYC).", "r²SCAN+rVV10 relaxation of a slab, 5 runs (28 to 82 atoms): 33 to 334 s each on 16 vCPUs (AMD EPYC, Intel Xeon)."]}